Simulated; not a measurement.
{"material": "amorphous Al₅₆Hf₄₄ oxynitride with 50% N", "nominal_atomic_percent": {"Al": 23.57, "Hf": 18.52, "N": 28.96, "O": 28.96}, "how_its_cells_were_made": "The learned potential PET-MAD-S 1.6 cooled 6 melts of about 101 atoms (starting temperature 4200 to 4400 K) at 92 to 96 K/ps, with its pressure corrected to DFT's, to 45% of their starting temperature, and then to 300 K in a few ps. VASP, in r²SCAN+rVV10 without spin, then relaxed each glass's atoms and volume at 0 K. Springs kept the hot anions from pairing. So fast a quench leaves more disorder than a real glass has, and the composition may really crystallise or unmix.", "cells": 6, "density": {"method": "The volume that VASP's r²SCAN+rVV10 gave after the learned potential's quench.", "known_error": "It was 4% from the measured density (root mean square) in 45 oxide glasses and dense films.", "g_per_cm3": 6.57}, "thermal_conductivity": {"method": "Calculated by the harmonic theory of Allen and Feldman, in r²SCAN+rVV10 without spin, by our plane-wave PAW DFT code. That relaxed each cell's atoms again at its volume, to 0.003 eV/Å, and found its force constants by perturbation theory, at 500 eV and Γ. They were interpolated to 4×4×4 wavevectors, with the long-ranged forces of the Born charges. A mode's diffusivity sums its couplings to the others by the heat flux, and we gave that sum's delta function a Gaussian's standard deviation of 1.4 meV, which is four spacings of the lower half of the modes. The modes have Bose–Einstein statistics, and the structure is frozen at every temperature. Anharmonicity, the long free paths of sound waves, any electrons' heat and a film's interfaces are left out.", "known_error": "It usually reads low, and it failed its check on films. For about 55 bulk oxide glasses at room temperature, it gave a median 0.8 of the measured value, and 0.65 to 1.1 for eight in ten. About a quarter of those were measured as diffusivities, which we multiplied by our own heat capacities. For 19 oxide and nitride films the median was 0.8 too, but that range was 0.5 to 1.6, and it predicted the changes between one laboratory's films no better than assuming none. In–Zn and In–Ga–Zn oxides read 0.45 to 0.75, and no oxide of Hf or Zr could be checked. Other temperatures are nearly unchecked, and the cold values can be much lower still, as Si₃N₄'s was at 100 K.", "numerical_tests": "In tests on three to fourteen oxide cells each, other k-points, a higher cutoff or HSE06 moved the value at 300 K by under 2%. Twice the atoms moved Al₂O₃'s by 2%, and SiO₂'s by −1 ± 8%. VASP's force constants, with our own sum, agreed within 3% in two cells.", "at_300_k_w_per_m_k": 0.795, "its_standard_error_over_the_cells": 0.01, "by_cell_at_300_k_w_per_m_k": {"1": 0.787, "2": 0.826, "3": 0.83, "4": 0.803, "5": 0.758, "6": 0.765}, "thermal_diffusivity_at_300_k_mm2_per_s": 0.337, "by_temperature_w_per_m_k": {"100 K": 0.335, "150 K": 0.491, "200 K": 0.619, "250 K": 0.719, "300 K": 0.795, "400 K": 0.894, "500 K": 0.952, "600 K": 0.988}}, "minimum_thermal_conductivity": {"method": "Cahill and Pohl's formula, for comparison, with the speeds of sound from Voigt's averages of VASP's r²SCAN+rVV10 elastic constants. For those a learned potential proposed how the ions follow a strain.", "known_error": "For about 75 oxides and nitrides, the value at 300 K was a median 1.0 times the measured one, and 0.7 to 1.6 for eight in ten. Such cells' Young's moduli average about a fifth under the measured ones, so the speeds are probably a tenth low.", "longitudinal_and_transverse_speeds_km_per_s": [5.85, 3.09], "at_300_k_w_per_m_k": 1.1, "at_high_temperature_w_per_m_k": 1.3}, "thermodynamics": {"method": "Our harmonic sums over the same r²SCAN+rVV10 modes of our DFT code, at constant volume.", "known_error": "They weren't checked against measurements. They leave out anharmonicity, expansion, the glass transition and the configurational entropy.", "heat_capacity_j_per_g_k": {"100 K": 0.129, "150 K": 0.203, "200 K": 0.267, "250 K": 0.319, "300 K": 0.359, "400 K": 0.413, "500 K": 0.445, "600 K": 0.465}, "vibrational_entropy_at_300_k_j_per_k_and_mole_of_atoms": 16.6, "zero_point_energy_mev_per_atom": 80.8}, "vibrations": {"method": "Our sums over the same harmonic r²SCAN+rVV10 modes and Allen–Feldman diffusivities of our DFT code, with the cells pooled. A participation ratio is 1 where all atoms share a mode's energy equally.", "known_error": "They weren't checked against measurements. In four cells of various glasses, VASP's wavenumbers agreed within about 5 cm⁻¹ (root mean square). So small a cell describes the lowest band poorly, and overstates a localised mode's participation ratio.", "columns": ["per cent of the modes", "their mean diffusivity in mm²/s", "per cent of the conductivity at 300 K", "their mean participation ratio at Γ", "per cent of the infrared intensity at Γ, by the Born charges of every cell"], "by_wavenumber_per_cm": {"0 to 50": [1.0, 1.094, 4.7, 0.11, 0.1], "50 to 100": [5.9, 0.492, 12.3, 0.15, 0.6], "100 to 150": [7.9, 0.342, 11.2, 0.18, 0.9], "150 to 200": [6.8, 0.313, 8.6, 0.29, 1.9], "200 to 250": [6.4, 0.318, 7.9, 0.37, 3.3], "250 to 300": [6.7, 0.334, 8.3, 0.39, 3.9], "300 to 350": [6.7, 0.336, 7.9, 0.38, 5.1], "350 to 400": [6.3, 0.334, 6.9, 0.37, 5.9], "400 to 450": [6.3, 0.332, 6.5, 0.36, 7.4], "450 to 500": [6.3, 0.318, 5.6, 0.36, 8.5], "500 to 550": [6.3, 0.295, 4.9, 0.33, 11.2], "550 to 600": [5.9, 0.265, 3.7, 0.31, 11.1], "600 to 650": [5.2, 0.26, 2.9, 0.29, 10.6], "650 to 700": [4.9, 0.265, 2.5, 0.26, 8.5], "700 to 750": [4.4, 0.253, 1.9, 0.25, 7.0], "750 to 800": [4.5, 0.262, 1.8, 0.22, 6.3], "800 to 850": [4.0, 0.258, 1.4, 0.2, 3.7], "850 to 900": [2.7, 0.211, 0.7, 0.12, 2.6], "900 to 950": [1.5, 0.156, 0.2, 0.06, 1.3], "950 to 1000": [0.3, 0.021, 0.0, 0.02, 0.2]}}, "dielectric_response": {"method": "Perturbation theory in r²SCAN+rVV10 by our DFT code, on a shifted 2×2×2 mesh, with the ions' part from the harmonic modes at Γ. One soft mode can dominate that part in a cell, so these are medians over every cell.", "known_error": "These weren't themselves checked against measurements. In 356 oxide cells both constants were a median 2% above those of a method in VASP, whose static constant erred by about 25% against measured oxides. That one was 1.6 to 1.8 times too high for five of nine films with much La or Zr, and only 0.4 to 0.6 of the four highest measured constants, those of Nb₂O₅, SrTa₂O₆, LaLuO₃ and a bismuth borate.", "electronic_dielectric_constant": 4.65, "static_dielectric_constant": 16.1, "mean_born_charges_e": {"Al": 2.8, "Hf": 4.51, "N": -2.8, "O": -2.36}}, "run_times": ["r²SCAN+rVV10 relaxation, perturbation theory with a field and Allen–Feldman sums in our DFT code, 6 runs (100 to 102 atoms): 481 to 738 s each on 16 vCPUs (AMD EPYC)."]}